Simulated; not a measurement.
{"formula": "La2Rh4GeAs3", "space_group": "P-4m2", "property": "relaxed structure and formation energy", "method": {"name": "r²SCAN", "program": "dft", "known_error": "On compounds other than oxides and halides in our tests, it missed measured formation enthalpies by 0.06 eV per atom and volumes by 1.6% on average. Its competing phases and elements may have used any of our builds. Put on one zero, their energies agreed within 0.13 meV per atom in nine of ten, but about one magnetic run in fifty ended in another state."}, "notes": ["A learned potential took the relaxation's first steps, and DFT finished it. No distortion of lower symmetry was looked for, except any that an order of spins or orbitals brings, so the crystal may be unstable against one.", "The hull is built from a list of measured and predicted phases of these elements, in the same method. Most of those were relaxed by a learned potential and then loosely by DFT, which in a few left the potential's cell as it was.", "In our tests the cohesive energies of 22 transition metals missed by 0.4 eV per atom on average, and a compound carries its elements' errors in proportion.", "The states at the Fermi level are averaged over about 0.1 eV.", "A label such as Rh1 counts that element's sites, in the structure's order.", "Our list of phases has no other structure of this formula, so none was compared.", "The calculation leaves out spin–orbit coupling, which is strong on Rh, and can change or remove the moments, and with them the order and any gap."], "caution": "Some of these results are doubtful; see the notes after them.", "structure": {"cell": {"a": 4.313, "c": 9.981}, "sites": [["La", "2g", 0, 0.5, 0.2553], ["Rh", "1a", 0, 0, 0], ["Rh", "1b", 0.5, 0.5, 0], ["Rh", "2g", 0, 0.5, 0.6195], ["Ge", "1c", 0.5, 0.5, 0.5], ["As", "1d", 0, 0, 0.5], ["As", "2g", 0, 0.5, 0.8665]], "relaxed_in": "r²SCAN", "before_relaxation": {"source": "a calculated one from the Alexandria database", "space_group": "P-4m2", "cell": {"a": 4.299, "c": 10.19}, "sites": [["La", "2g", 0, 0.5, 0.2543], ["Rh", "1a", 0, 0, 0], ["Rh", "1b", 0.5, 0.5, 0], ["Rh", "2g", 0, 0.5, 0.6241], ["Ge", "1c", 0.5, 0.5, 0.5], ["As", "1d", 0, 0, 0.5], ["As", "2g", 0, 0.5, 0.8651]]}}, "values": {"formation_energy_eV_per_atom": -1.036, "energy_above_hull_meV_per_atom": 31, "cohesive_energy_eV_per_atom": 5.25, "band_gap_eV": 0.0, "states_at_fermi_level_per_eV_per_atom": 0.58, "unenhanced_sommerfeld_coefficient_mJ_per_K2_per_mol_of_atoms": 1.38, "density_g_per_cm3": 8.83, "volume_Å3_per_atom": 18.57, "magnetic_order": "ferromagnetic", "kind_of_order_is_decided_in_this_method": false, "net_moment_μB_per_formula_unit": 0.69, "dimensions_of_bonding": 3, "is_polar": false, "nearest_neighbours_Å": {"Rh–As": 2.46, "Rh–Ge": 2.46, "La–Ge": 3.26}, "neighbours": {"La": "2 Ge at 3.26 Å, 6 As (2 at 3.26 and 4 at 3.28 Å) and 8 Rh (4 at 3.30 and 4 at 3.34 Å) [LaAs₆ trigonal prism; 1 more As at 3.88 Å]", "Rh1 and Rh2": "4 As at 2.54 Å, 4 Rh at 3.05 Å and 4 La at 3.34 Å [RhAs₄ tetrahedron, angles 106 to 117°]", "Rh3": "2 Ge at 2.46 Å, 3 As (2 at 2.46 and 1 at 2.47 Å) and 4 La at 3.30 Å", "Ge": "4 Rh at 2.46 Å and 4 La at 3.26 Å", "As1": "4 Rh at 2.46 Å and 4 La at 3.26 Å", "As2": "5 Rh (1 at 2.47 and 4 at 2.54 Å) and 4 La at 3.28 Å"}, "lowest_mixture_of_other_formulas": [{"formula": "LaRh6GeAs3", "space_group": "P-6m2", "share_of_atoms": 0.611, "formation_energy_eV_per_atom": -0.787, "structure_is_from": "OQMD"}, {"formula": "LaAs", "space_group": "Fm-3m", "share_of_atoms": 0.267, "formation_energy_eV_per_atom": -1.838, "structure_is_from": "the Materials Project"}, {"formula": "LaRh6Ge4", "space_group": "P-6m2", "share_of_atoms": 0.122, "formation_energy_eV_per_atom": -0.785, "structure_is_from": "the Materials Project"}], "energy_above_that_mixture_meV_per_atom": 31}, "notes_on_the_results": {"notes": ["Through its 6 As, La shares faces with 2 La, edges with 2 La and 9 Rh, and corners with 8 La (La–As–La 124 to 137°) and 10 Rh. Through their 4 As, Rh1 and Rh2 each share edges with 4 La and 4 Rh, and corners with 8 La and 8 Rh (Rh–As–Rh 117 to 122°). Through its 3 As, Rh3 shares edges with 5 La, and corners with 2 La and 10 Rh (Rh–As–Rh 104 to 122°). That count leaves out Ge.", "The formation energy is relative to double hcp La, fcc Rh, diamond Ge and black As (not its usual form).", "The magnetic order is undecided, since the lowest states are too close to rank with confidence. DFT often gives a metal weak moments that the real one lacks, so this one's may not be real."]}, "run_times": {"relaxation_and_ground_state": ["The learned potential PET-MAD, first guess at the structure, which DFT may not use (10 atoms): 13 s on 4 vCPUs (AMD EPYC).", "r²SCAN single point, 6 runs (10 atoms): from 15 s (192 k-points, light settings) to 40 s (256 k-points, spin-polarised, light settings) on 4 vCPUs (AMD EPYC), summing to 2.8 min.", "r²SCAN single point, 9 runs (spin-polarised): from 20 s (20 atoms, 98 k-points, light settings) to 66 s (40 atoms, 49 k-points, light settings) on 16 vCPUs (AMD EPYC), summing to 5.8 min.", "r²SCAN relaxation, 7 runs (spin-polarised): from 23 s (10 atoms, 196 k-points, 5 steps) to 4.8 min (40 atoms, 128 k-points, 4 steps) on 16 vCPUs (AMD EPYC), summing to 17 min.", "r²SCAN single point (10 atoms, 192 k-points, spin-polarised, light settings): 2.1 min on 4 vCPUs (AMD EPYC).", "r²SCAN single point, 2 runs (20 atoms, spin-polarised, light settings): 95 s (96 k-points) and 99 s (128 k-points) on 16 vCPUs (AMD EPYC).", "r²SCAN single point with band energies (10 atoms, 512 k-points, bands at 126 k-points, spin-polarised): 37 s on 16 vCPUs (AMD EPYC).", "Together these used 7.4 vCPU-hours."]}}